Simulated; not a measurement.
{"formula": "C3H10CdNO7P", "space_group": "Cc", "property": "orbital make-up of the electronic states", "method": {"name": "r²SCAN+rVV10, with Löwdin's projections of the states", "program": "our DFT code", "known_error": "In our tests on 61 crystals, our DFT code and VASP agreed within 0.05 eV on a centre and 1 point on a share nine times in ten, but another choice of orbitals often changes a share by 10 to 60% of itself, and typically moves a centre by 0.1 eV, or by 0.3 for an early metal's d and 0.7 for a metal's p."}, "notes": ["Our DFT code projects the states on free atoms' orbitals, made orthogonal by Löwdin's method, and our own script averages over energy, so counts and shares are approximate.", "A shell's centre is the mean energy of the middle 80% of its filled states, over all its element's atoms, and its marks are the means around their 10% and 90% points. Its count includes its share of the bonds, so a formally empty shell has one too.", "In our tests against measurement (in arXiv:1505.05245 and arXiv:2007.11150), r²SCAN put the d states of Zn and Cd 1.6 to 3.2 eV too high.", "Energies are from the valence-band top, and states are counted down to −12 eV, or −17 for Cd 4d. A shell may have gaps between its marks, so its centre is a mean and needn't be a level. Weight in a distant band can pull a mark far out, and the centre too.", "The shares of the highest filled and the lowest empty state are means over any states that are degenerate with them. Those within 0.3 eV can differ, since a flatter band nearby can outweigh that state.", "The remaining notes are on the crystal's structure and ground state.", "The gap in r²SCAN+rVV10 is typically 20 to 30% too narrow, by our tests."], "caution": "Some of these results are doubtful; see the notes after them.", "structure": {"cell": {"a": 9.737, "b": 4.888, "c": 16.688, "beta": 93.57}, "sites": [["N", "4a", 0.0018, 0.2054, -0.0004], ["H", "4a", 0.021, 0.06, 0.0445], ["H", "4a", 0.0632, 0.0038, 0.896], ["H", "4a", 0.0663, 0.2878, 0.2208], ["H", "4a", 0.0991, 0.4736, 0.4414], ["H", "4a", 0.2108, 0.2722, 0.9862], ["H", "4a", 0.1966, 0.3401, 0.7551], ["H", "4a", 0.2354, 0.0965, 0.8135], ["H", "4a", 0.4131, 0.3706, 0.9355], ["H", "4a", 0.4136, 0.193, 0.515], ["H", "4a", 0.4518, 0.3655, 0.7679], ["Cd", "4a", 0.3397, 0.0799, 0.1785], ["C", "4a", 0.1198, 0.3973, 0.9942], ["C", "4a", 0.378, 0.265, 0.3656], ["C", "4a", 0.468, 0.4407, 0.423], ["P", "4a", 0.1415, 0.3989, 0.5859], ["O", "4a", 0.0008, 0.2671, 0.5964], ["O", "4a", 0.1793, 0.395, 0.1522], ["O", "4a", 0.1849, 0.1447, 0.7622], ["O", "4a", 0.2528, 0.1883, 0.5726], ["O", "4a", 0.3267, 0.052, 0.3922], ["O", "4a", 0.3599, 0.3579, 0.2951], ["O", "4a", 0.4883, 0.1843, 0.7542]], "relaxed_in": "r²SCAN+rVV10", "starting_structure": "a measured one from the Crystallography Open Database"}, "values": {"filled_shells": {"N 2p": {"electrons_per_atom": 3.6, "centre_eV": -6.9, "lower_mark_eV": -10.0, "upper_mark_eV": -3.4}, "H 1s": {"electrons_per_atom": 0.5, "centre_eV": -5.93, "lower_mark_eV": -10.0, "upper_mark_eV": -3.0}, "Cd 4d": {"electrons_per_atom": 10.0, "centre_eV": -5.57, "lower_mark_eV": -6.5, "upper_mark_eV": -3.5}, "C 2p": {"electrons_per_atom": 2.6, "centre_eV": -5.06, "lower_mark_eV": -8.3, "upper_mark_eV": -1.7}, "P 3p": {"electrons_per_atom": 1.3, "centre_eV": -4.75, "lower_mark_eV": -8.5, "upper_mark_eV": -2.6}, "O 2p": {"electrons_per_atom": 5.0, "centre_eV": -2.65, "lower_mark_eV": -6.7, "upper_mark_eV": -0.4}}, "shares_within_0.3_eV_of_the_valence_band_top_percent": {"O 2p": 89, "Cd 4d": 4, "C 2p": 3, "N 2p": 1, "H 1s": 1, "the rest": 2}, "shares_within_0.3_eV_of_the_conduction_band_bottom_percent": {"H 1s": 13, "O 2p": 11, "C 2p": 7, "P 3p": 1, "N 2p": 1, "the rest": 66}, "shares_of_the_highest_filled_state_percent": {"O 2p": 88, "Cd 4d": 6, "C 2p": 3, "N 2p": 2, "H 1s": 1, "the rest": 1}, "shares_of_the_lowest_empty_state_percent": {"H 1s": 17, "O 2p": 7, "C 2p": 2, "N 2p": 2, "P 3p": 1, "the rest": 73}}, "ground_state": {"method": "r²SCAN+rVV10", "program": "our DFT code", "energy_above_hull_meV_per_atom": 112, "magnetic_order": "none"}, "notes_on_the_results": {"notes": ["What a shell has below the lowest energy that is counted, as in the 2s bands of N, O and F, is left out, so its count can be short. That limit may run through a band here, so the marks and centres of H 1s may depend on it.", "The rest of the states lies in shells that aren't named, such as most elements' outer s, or in no orbital, as between the atoms. At the conduction-band bottom it is so large that the named shells are a poor description. Most metals' empty p shells aren't projected on, so their neighbours' counts and shares take in part of that weight."]}, "run_times": {"this_property": ["Our DFT code, r²SCAN+rVV10 single point with density of states (46 atoms, 108 k-points, 676-point k-mesh for the density of states): 2.4 min on 16 vCPUs (AMD EPYC)."]}}